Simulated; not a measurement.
{"material": "amorphous Si₆₅Al₁₃Y₁₃B₉ oxide", "nominal_atomic_percent": {"Al": 4.6, "B": 3.19, "O": 64.6, "Si": 23.01, "Y": 4.6}, "how_its_cells_were_made": "The learned potential PET-MAD-S 1.6 cooled 6 melts of about 99 atoms (starting temperature 3900 to 4500 K) at 110 to 120 K/ps, with its pressure corrected to DFT's, to 45% of their starting temperature, and then to 300 K in a few ps. VASP, in r²SCAN+rVV10 without spin, then relaxed each glass's atoms and volume at 0 K. Springs kept the hot anions from pairing. So fast a quench leaves more disorder than a real glass has, and the composition may really crystallise or unmix.", "cells": 6, "density": {"method": "The volume that VASP's r²SCAN+rVV10 gave after the learned potential's quench.", "known_error": "It was 4% from the measured density (root mean square) in 45 oxide glasses and dense films.", "g_per_cm3": 2.7}, "thermal_conductivity": {"method": "Calculated by the harmonic theory of Allen and Feldman, in r²SCAN+rVV10 without spin, by our plane-wave PAW DFT code. That relaxed each cell's atoms again at its volume, to 0.003 eV/Å, and found its force constants by perturbation theory, at 500 eV and Γ. They were interpolated to 4×4×4 wavevectors, with the long-ranged forces of the Born charges. A mode's diffusivity sums its couplings to the others by the heat flux, and we gave that sum's delta function a Gaussian's standard deviation of 1.4 to 1.5 meV, which is four spacings of the lower half of the modes. The modes have Bose–Einstein statistics, and the structure is frozen at every temperature. Anharmonicity, the long free paths of sound waves, any electrons' heat and a film's interfaces are left out.", "known_error": "It usually reads low, and it failed its check on films. For about 55 bulk oxide glasses at room temperature, it gave a median 0.8 of the measured value, and 0.65 to 1.1 for eight in ten. About a quarter of those were measured as diffusivities, which we multiplied by our own heat capacities. For 19 oxide and nitride films the median was 0.8 too, but that range was 0.5 to 1.6, and it predicted the changes between one laboratory's films no better than assuming none. In–Zn and In–Ga–Zn oxides read 0.45 to 0.75, and no oxide of Hf or Zr could be checked. Other temperatures are nearly unchecked, and the cold values can be much lower still, as Si₃N₄'s was at 100 K.", "numerical_tests": "In tests on three to fourteen oxide cells each, other k-points, a higher cutoff or HSE06 moved the value at 300 K by under 2%. Twice the atoms moved Al₂O₃'s by 2%, and SiO₂'s by −1 ± 8%. VASP's force constants, with our own sum, agreed within 3% in two cells.", "at_300_k_w_per_m_k": 0.815, "its_standard_error_over_the_cells": 0.02, "by_cell_at_300_k_w_per_m_k": {"1": 0.865, "2": 0.829, "3": 0.771, "4": 0.846, "5": 0.765, "6": 0.814}, "thermal_diffusivity_at_300_k_mm2_per_s": 0.445, "by_temperature_w_per_m_k": {"100 K": 0.418, "150 K": 0.572, "200 K": 0.679, "250 K": 0.756, "300 K": 0.815, "400 K": 0.895, "500 K": 0.946, "600 K": 0.979}}, "minimum_thermal_conductivity": {"method": "Cahill and Pohl's formula, for comparison, with the speeds of sound from Voigt's averages of VASP's r²SCAN+rVV10 elastic constants. For those a learned potential proposed how the ions follow a strain.", "known_error": "For about 75 oxides and nitrides, the value at 300 K was a median 1.0 times the measured one, and 0.7 to 1.6 for eight in ten. Such cells' Young's moduli average about a fifth under the measured ones, so the speeds are probably a tenth low.", "longitudinal_and_transverse_speeds_km_per_s": [5.41, 3.1], "at_300_k_w_per_m_k": 0.99, "at_high_temperature_w_per_m_k": 1.1}, "thermodynamics": {"method": "Our harmonic sums over the same r²SCAN+rVV10 modes of our DFT code, at constant volume.", "known_error": "They weren't checked against measurements. They leave out anharmonicity, expansion, the glass transition and the configurational entropy.", "heat_capacity_j_per_g_k": {"100 K": 0.254, "150 K": 0.391, "200 K": 0.505, "250 K": 0.6, "300 K": 0.678, "400 K": 0.798, "500 K": 0.879, "600 K": 0.934}, "vibrational_entropy_at_300_k_j_per_k_and_mole_of_atoms": 15.1, "zero_point_energy_mev_per_atom": 99.9}, "vibrations": {"method": "Our sums over the same harmonic r²SCAN+rVV10 modes and Allen–Feldman diffusivities of our DFT code, with the cells pooled. A participation ratio is 1 where all atoms share a mode's energy equally.", "known_error": "They weren't checked against measurements. In four cells of various glasses, VASP's wavenumbers agreed within about 5 cm⁻¹ (root mean square). So small a cell describes the lowest band poorly, and overstates a localised mode's participation ratio.", "columns": ["per cent of the modes", "their mean diffusivity in mm²/s", "per cent of the conductivity at 300 K", "their mean participation ratio at Γ", "per cent of the infrared intensity at Γ, by the Born charges of every cell"], "by_wavenumber_per_cm": {"0 to 100": [6.7, 0.805, 19.4, 0.37, 0.3], "100 to 200": [13.1, 0.628, 28.9, 0.42, 1.2], "200 to 300": [12.3, 0.469, 18.9, 0.44, 2.2], "300 to 400": [12.6, 0.376, 13.8, 0.45, 5.5], "400 to 500": [11.2, 0.297, 8.4, 0.43, 8.7], "500 to 600": [6.5, 0.242, 3.4, 0.35, 4.5], "600 to 700": [6.0, 0.259, 2.7, 0.28, 4.1], "700 to 800": [6.4, 0.232, 2.0, 0.27, 6.0], "800 to 900": [4.6, 0.118, 0.6, 0.16, 7.1], "900 to 1000": [4.8, 0.1, 0.4, 0.11, 14.7], "1000 to 1100": [7.7, 0.193, 0.9, 0.18, 24.0], "1100 to 1200": [5.1, 0.24, 0.6, 0.14, 11.4], "1200 to 1300": [1.6, 0.151, 0.1, 0.06, 3.3], "1300 to 1400": [0.8, 0.07, 0.0, 0.03, 2.7], "1400 to 1500": [0.7, 0.082, 0.0, 0.02, 3.5], "1500 to 1600": [0.1, 0.076, 0.0, 0.02, 0.7]}}, "dielectric_response": {"method": "Perturbation theory in r²SCAN+rVV10 by our DFT code, on a shifted 2×2×2 mesh, with the ions' part from the harmonic modes at Γ. One soft mode can dominate that part in a cell, so these are medians over every cell.", "known_error": "These weren't themselves checked against measurements. In 356 oxide cells both constants were a median 2% above those of a method in VASP, whose static constant erred by about 25% against measured oxides. That one was 1.6 to 1.8 times too high for five of nine films with much La or Zr, and only 0.4 to 0.6 of the four highest measured constants, those of Nb₂O₅, SrTa₂O₆, LaLuO₃ and a bismuth borate.", "electronic_dielectric_constant": 2.4, "static_dielectric_constant": 5.82, "mean_born_charges_e": {"Al": 2.69, "B": 2.23, "O": -1.7, "Si": 3.22, "Y": 3.48}}, "run_times": ["r²SCAN+rVV10 relaxation, perturbation theory with a field and Allen–Feldman sums in our DFT code, 6 runs (96 to 104 atoms): 339 to 554 s each on 16 vCPUs (AMD EPYC)."]}